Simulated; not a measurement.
{"formula": "La2Ir4AuAs3", "space_group": "P-4m2", "property": "Mössbauer parameters", "of": {"nucleus": "193Ir"}, "method": {"name": "r²SCAN", "program": "dft", "known_error": "These runs use's own PAW data, which differ from the ground state's."}, "notes": ["Spin–orbit coupling is left out, which can move the gradients at and beside Ir and Au. In our tests it moved some heavy elements' by next to nothing, and Bi's in Bi₂Se₃ by over half."], "values": {"sites": {"Ir1": {"isomer_shift_mm_per_s": -1.2, "quadrupole_splitting_mm_per_s": -1.92, "Vzz_1e21_V_per_m2": -12.4, "asymmetry": 0, "Vzz_axis": "along c"}, "Ir2": {"isomer_shift_mm_per_s": -1.25, "quadrupole_splitting_mm_per_s": -1.61, "Vzz_1e21_V_per_m2": -10.4, "asymmetry": 0, "Vzz_axis": "along c"}, "Ir3": {"isomer_shift_mm_per_s": 0.14, "quadrupole_splitting_mm_per_s": 1.78, "Vzz_1e21_V_per_m2": 11.6, "asymmetry": 0.11, "Vzz_axis": "at right angles to c"}}, "mean_isomer_shift_mm_per_s": -0.54}, "structure": {"cell": {"a": 4.245, "c": 10.563}, "sites": [["La", "2g", 0, 0.5, 0.255], ["Ir", "1a", 0, 0, 0], ["Ir", "1b", 0.5, 0.5, 0], ["Ir", "2g", 0, 0.5, 0.6456], ["Au", "1c", 0.5, 0.5, 0.5], ["As", "1d", 0, 0, 0.5], ["As", "2g", 0, 0.5, 0.8688]], "relaxed_in": "r²SCAN", "starting_structure": "a calculated one from the Alexandria database"}, "ground_state": {"method": "r²SCAN", "program": "dft", "energy_above_hull_meV_per_atom": 103, "magnetic_order": "none"}, "notes_on_the_results": {"notes": ["The parameters are for atoms at rest. Velocities are for the γ ray of 73 keV. The splitting has the sign of eQVzz, for the ground level's tabulated quadrupole moment Q of +751 mb (Stone, IAEA, INDC(NDS)-0833, 2021). A site's number counts its element's sites in the structure's order.", "By Löwdin's projections in the DFT code, Ir1's d orbitals hold 8.09 electrons, and dxy + dx²−y² − (dxz + dyz)/2 − dz² is −0.22, with z along the axis of Vzz; Ir2's d orbitals hold 8.09 electrons, and dxy + dx²−y² − (dxz + dyz)/2 − dz² is −0.16, with z along the axis of Vzz; Ir3's d orbitals hold 8.15 electrons, and dxy + dx²−y² − (dxz + dyz)/2 − dz² is −0.08, with z along the axis of Vzz. These counts move charge from anions to cations, so they compare only between sites with like neighbours, and to about 0.03 electron. A positive imbalance makes Vzz more positive, but uneven p orbitals, which aren't counted, often outweigh it.", "The isomer shift is against Ir metal, from the density at the nucleus by a straight line that is fitted to the measured shifts of 7 sites. So few sites make the known error itself unsure, and five of them are complex ions, which we calculated in salts of our own choice."]}, "run_times": {"this_property": ["r²SCAN single point with electric field gradients (10 atoms, 2,250 k-points): 4.2 min on 4 vCPUs (Intel Xeon).", "r²SCAN single point with electric field gradients on a coarser k-mesh as a check (10 atoms, 968 k-points): 77 s on 4 vCPUs (Intel Xeon).", "r²SCAN single point (10 atoms, 486 k-points): 61 s on 4 vCPUs (Intel Xeon).", "Together these used 26 vCPU-minutes."]}}